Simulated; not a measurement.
{"formula": "Ra2SrSe3", "space_group": "P-3m1", "property": "point defect", "of": {"defect": "interstitial Sr"}, "method": {"name": "HSE06 supercell at one k-point, with the atoms held where r²SCAN+rVV10 left them after a search in PBEsol, and corrected for its size", "program": "VASP 6.6.1, with our DFT code for the band gap and the permittivities, and pydefect 0.10.1 for the correction", "known_error": "This sort of defect wasn't checked systematically, but donors' levels deeper than 0.1 eV were 0.3 eV from measured ones on average, and anion vacancies' 0.5 eV."}, "notes": ["Charges from +2 to −2 were calculated, in a supercell of 54 atoms whose images lie 14.0 Å apart. There, at one mean-value k-point, away from Γ, VASP relaxed eleven defect structures with PBEsol, and then, with r²SCAN+rVV10, the best at each charge that the defect held. A relaxation stops, often at its first step in the second functional, once it is predicted to gain under 4 meV more in the first or 8 meV in the second, and that gain is counted. One that runs out of steps may have up to 50 meV left. The size correction (after Kumagai and Oba) uses a static permittivity of 11.4 to 11.6 by axis.", "Only its likeliest places were calculated, so a lower one may have been missed. Only the nearest neighbours are listed, so longer bonds may be left out.", "The remaining notes are on the crystal's structure and ground state.", "Nearly all the compounds of Ra from which the hull is built are copies of like elements' compounds, so a missing competing phase is likelier than usual.", "The gap in r²SCAN+rVV10 is typically 20 to 30% too narrow, by our tests.", "With spin–orbit coupling a gap in r²SCAN+rVV10 is usually too narrow, so it needn't be nearer the real one than the gap without."], "caution": "Some of these results are doubtful; see the notes after them.", "values": {"host_band_gap_eV": 2.96, "stable_charges": [2, 1, 0], "transition_levels": [{"charges": "+2/+1", "above_valence_band_eV": null, "below_conduction_band_eV": null}, {"charges": "+1/0", "above_valence_band_eV": null, "below_conduction_band_eV": null}]}, "structure": {"cell": {"a": 4.67, "c": 11.512}, "sites": [["Ra", "2d", "1/3", "2/3", 0.3243], ["Sr", "1a", 0, 0, 0], ["Se", "1b", 0, 0, 0.5], ["Se", "2d", "1/3", "2/3", 0.8514]], "relaxed_in": "r²SCAN+rVV10", "starting_structure": "a guess, made by putting other elements into another crystal's structure, with its cell estimated from like compounds, by learned potentials and a fit to DFT's volumes"}, "ground_state": {"method": "r²SCAN+rVV10", "program": "our DFT code", "energy_above_hull_meV_per_atom": 22, "magnetic_order": "none"}, "notes_on_the_results": {"notes": ["VASP then ran HSE06 on four of the defect's structures and on the perfect cell, with the atoms held. Those are the states that were stable in r²SCAN or might become so, and the hybrid hasn't tested any other charge. The valence-band top is the perfect cell's highest level, moved by r²SCAN's step from its k-point to the true top, and the gap of 3.0 eV is HSE06's by our DFT code. These values leave out spin–orbit coupling, which narrows the ground state's gap by 0.14 eV.", "A carrier is widely spread in the hybrid. In so small a cell its exchange with itself and the size correction then make its level too deep, so that isn't settled.", "As the Fermi level rises through the gap, the defect's charge goes from +2 to +1, then 0. (+2/+1) isn't settled, and came out 2.71 eV above the valence-band top and 0.24 eV below the conduction-band bottom. (+1/0) isn't settled, and came out 2.88 eV above the valence-band top and 0.08 eV below the conduction-band bottom. No negative state was found to be stable in the gap (though the crossing (0/−1) lies only 0.18 eV inside the conduction band).", "Counting from the valence-band top, the study from r²SCAN+rVV10's energies, in the same gap, has (+2/+1) at 2.70 eV; (+1/0) at 2.92 eV.", "At a charge of +2, it has 4 Se at 2.79 to 2.85 Å, 1 Ra at 3.27 Å and 3 Sr at 3.32 Å. At a charge of +1, with one unpaired electron and 32% of the atoms' spin on one Sr and five Ra, it has 4 Se at 2.86 to 2.95 Å and 4 Ra at 3.33 to 3.41 Å. At a charge of 0, it has 4 Se at 2.86 to 2.95 Å and 4 Ra at 3.31 to 3.40 Å.", "At a charge of +1 and 0 a carrier has a wide orbital, which in so small a cell gains up to 0.07 eV too much by exchange with itself, so it may be bound that much less.", "In r²SCAN another spin lay about as low at a charge of 0. The hybrid wasn't run with that spin, so such a charge may be more stable than it seems here.", "HSE06 often makes so wide a gap too narrow, by a few tenths of an eV or, in the widest, by over 2 eV, so levels may lie further from one edge or both than is given, and one just inside the true gap may be missed."]}, "run_times": {"this_property": ["Our DFT code, r²SCAN single point, 2 runs (6 atoms): 9 s (50 k-points) and 15 s (243 k-points) on 4 vCPUs (Intel Xeon).", "Our DFT code, r²SCAN single point with band energies, 3 runs (6 atoms): from 8 s (72 k-points, bands at 4 k-points) to 17 s (50 k-points, bands at 52 k-points) on 4 vCPUs (Intel Xeon), summing to 38 s.", "Our DFT code, HSE06 single point with band energies (6 atoms, 50 k-points, bands at 1 k-point): 1.7 min on 16 vCPUs (Intel Xeon).", "Our DFT code, r²SCAN DFPT Γ-point phonons, permittivity and Born charges with their ground state (6 atoms, 72 k-points, 72-point k-mesh for the field's response in a reduced basis, 400-point k-mesh for the sum of the electric susceptibility): 3.1 min on 16 vCPUs (Intel Xeon).", "pydefect, finite-size charge corrections, 15 runs: 2 to 3 s each on 4 vCPUs (AMD EPYC), summing to 44 s.", "Its runs, timed or not, include those on the perfect crystal, and the semilocal search for the defect's structures."]}}